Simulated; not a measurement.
{"formula": "MgAu4Al3", "space_group": "I4/mmm", "property": "plasma frequency and Fermi velocity", "method": {"name": "r²SCAN", "program": "The DFT code and BoltzTraP2 26.3.1", "known_error": "In our tests on 28 metals, its plasma frequencies missed the measured ones by 13% in the median and were mostly too high, most of all in the magnets Fe and FeSn, at 1.7 and 2.6 times the measured."}, "notes": ["BoltzTraP2 interpolated the bands from 957 irreducible k-points. The sums over the Fermi surface are at 300 K, without spin–orbit coupling. The plasma frequency is Drude's, unscreened. All electrons are taken to have one mean free path λ, which isn't calculated. Correlations that make electrons heavier are left out."], "values": {"plasma_frequency_eV": 7.85, "rms_fermi_velocity_1e5_m_per_s": 12.4, "resistivity_times_mean_free_path_1e-16_ohm_m2": 10.3, "lowest_plasma_frequency_eV": 7.42, "highest_plasma_frequency_eV": 8.06, "resistivity_times_mean_free_path_along_best_axis_1e-16_ohm_m2": 9.75, "resistivity_times_mean_free_path_along_worst_axis_1e-16_ohm_m2": 11.7}, "structure": {"cell": {"a": 4.466, "c": 13.126}, "sites": [["Mg", "2a", 0, 0, 0], ["Au", "8g", 0, 0.5, 0.1294], ["Al", "2b", 0, 0, 0.5], ["Al", "4e", 0, 0, 0.2506]], "relaxed_in": "r²SCAN", "starting_structure": "a calculated one from the Alexandria database"}, "ground_state": {"method": "r²SCAN", "program": "dft", "energy_above_hull_meV_per_atom": 102, "magnetic_order": "none"}, "notes_on_the_results": {"notes": ["The plasma frequency is 8.06 eV in the ab plane and 7.42 along c, with a root mean square of 7.85. On their own k-mesh, these sums have 0.25 states per eV and atom at the Fermi level.", "The resistivity times λ is 9.75 × 10⁻¹⁶ Ω m² in the ab plane and 11.7 along c, with a harmonic mean of 10.3."]}, "run_times": {"this_property": ["r²SCAN single point with band energies, 2 runs (8 atoms, 400 k-points): 11 s (bands at 65 k-points) and 16 s (bands at 161 k-points) on 4 vCPUs (AMD EPYC).", "r²SCAN single point with band energies, 5 runs (8 atoms, 400 k-points): from 7 s (bands at 320 k-points) to 12 s (bands at 957 k-points) on 16 vCPUs, summing to 44 s.", "BoltzTraP2, band interpolation and Boltzmann transport, 4 runs (8 atoms, 5 bands): from 10 s (161 irreducible k-points) to 18 s (957 irreducible k-points) on 4 vCPUs (AMD EPYC), summing to 56 s.", "Together these used 17 vCPU-minutes."]}}